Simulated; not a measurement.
{"formula": "KClO4", "space_group": "Pnma", "property": "relaxed structure and ground state", "method": {"name": "HSEsol", "program": "dft", "in_general": "The crystal is relaxed with density functional theory in a plane-wave PAW code, using HSEsol, a hybrid of PBEsol with a quarter of exact exchange at short range, with spin. DFT starts from a learned potential's guess (PET-MAD or PET-OMat) where that lies near the starting structure, and from the starting structure too where the guess goes far. A few collinear magnetic orders are tried wherever a moment survives, and the relaxation keeps the starting symmetry unless such an order lowers it. All this is at 0 K, for perfectly ordered crystals, without zero-point energy, spin–orbit coupling, a Hubbard U or long-range dispersion forces. Here r²SCAN relaxes each crystal first and searches its magnetic orders. HSEsol then relaxes it again on a coarser k-mesh, and its energy is corrected to the usual mesh by the change that r²SCAN shows between the two. In HSE06, where we tested it, that leaves an error of about 2 meV per atom in an insulator, and up to 20 in a metal. Where both functionals give a crystal no moments and a gap of over 0.15 eV, and r²SCAN shows that the coarser mesh displaces its structure, that is corrected in the same way.", "caveats": ["HSEsol keeps HSE06's screening length, which HSE06's authors chose partly by its agreement with 13 solids' measured band gaps, and this crystal may have been among them."]}, "structure": {"cell": {"a": 8.759, "b": 5.663, "c": 7.229}, "sites": [["K", "4c", 0.1814, 0.25, 0.159], ["Cl", "4c", 0.0683, 0.25, 0.6864], ["O", "4c", 0.1911, 0.25, 0.5561], ["O", "4c", 0.4251, 0.25, 0.9068], ["O", "8d", 0.0798, 0.0439, 0.8017]], "relaxed_in": "HSEsol", "starting_structure": "a measured one from the Crystallography Open Database", "before_relaxation": {"space_group": "Pnma", "cell": {"a": 8.768, "b": 5.624, "c": 7.204}, "sites": [["K", "4c", 0.1804, 0.25, 0.1614], ["Cl", "4c", 0.0695, 0.25, 0.6884], ["O", "4c", 0.194, 0.25, 0.5571], ["O", "4c", 0.4254, 0.25, 0.9061], ["O", "8d", 0.0809, 0.0406, 0.8056]]}}, "values": {"volume_Å3_per_atom": 14.94, "density_g_per_cm3": 2.57, "formation_energy_eV_per_atom": -0.731, "band_gap_eV": 8.12, "least_direct_gap_eV": 8.16, "magnetic_order": "none"}, "measured": ["Measured at 120 K: a = 8.768 Å, b = 5.624 Å and c = 7.204 Å (Marabello et al., Acta Crystallographica A, 2004; COD 9011079). The relaxed volume is 0.9% larger. In the measured cell, the relaxed fractional coordinates put every atom within 0.04 Å of its measured place."], "notes_on_the_results": {"notes": ["Relaxed KClO₄: space group Pnma, 24 atoms in the primitive cell, 14.94 Å³ per atom, 2.57 g/cm³", "Neighbours: K has 10 O at 2.81 to 3.13 Å [2 more O at 3.48 Å]. Cl has 4 O (1 at 1.42, 1 at 1.43 and 2 at 1.44 Å). O1 has 1 Cl at 1.43 Å and 3 K (1 at 2.87 and 2 at 3.13 Å). O2 has 1 Cl at 1.42 Å and 1 K at 2.81 Å. O3 has 1 Cl at 1.44 Å and 3 K (1 at 2.84, 1 at 2.87 and 1 at 2.97 Å).", "Formation energy: −0.731 eV per atom, from bcc K (space group Im-3m), Cl₂ molecules and O₂ molecules.", "Magnetism: no moments.", "r²SCAN had relaxed the crystal to 14.94 Å³ per atom.", "Band gap (HSEsol): 8.12 eV, indirect, from a point near k = (0, 0, 0.33) to Γ. At their nearest, the two edges' k-points lie 0.29 Å⁻¹ apart. The least direct gap is 8.16 eV, at Γ. On this structure r²SCAN's gap is 6.99 eV, and its least direct gap is 7.03 eV. Here k is in the reciprocal axes of the conventional cell."]}, "run_times": {"this_calculation": ["r²SCAN single point, 2 runs (24 atoms): 6 s (120 k-points) and 7 s (24 k-points, spin-polarised) on 16 vCPUs.", "r²SCAN single point, 2 runs (24 atoms): 6 s (12 k-points) and 24 s (120 k-points) on 4 vCPUs.", "r²SCAN relaxation (24 atoms, 24 k-points, 5 steps): 31 s on 4 vCPUs (Intel Xeon Platinum 8488C).", "HSEsol relaxation (24 atoms, 12 k-points, 7 steps): 2.4 min on 16 vCPUs (AMD EPYC).", "r²SCAN single point with band energies (24 atoms, 24 k-points, bands at 53 k-points): 9 s on 16 vCPUs (AMD EPYC).", "r²SCAN single point with band energies (24 atoms, 24 k-points, bands at 14 k-points): 12 s on 4 vCPUs (AMD EPYC).", "HSEsol single point with band energies (24 atoms, 16 k-points, bands at 2 k-points): 40 s on 16 vCPUs (AMD EPYC).", "Together these used 60 vCPU-minutes."]}}